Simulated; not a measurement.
{"material": "amorphous SiO₂/largely crystalline HfO₂ with an oxide layer of In", "family": "dipole layers between amorphous silica and largely crystalline hafnia", "design": {"dopant": "In", "codopant": null, "share": 50}, "added_cations_1e14_per_cm2": {"In": 7.26}, "method": "Learned potentials made this structure. NEP89 quenched the two films, and PET-MAD relaxed them, and then, with every mass set to 25 u, melted the middle of the stack at 5000 K, held it at 3200 K for 4.5 ps, cooled it to 1400 K in 9 ps and then to 100 K, and relaxed it. r²SCAN at 500 eV (PAW, Γ point, dipole correction) then relaxed it for up to 12 steps, towards 0.12 eV/Å. Atoms tagged 0 stayed where the potentials put them, and those tagged 2 moved as one body. The undoped stacks' and crystalline oxides' values were calculated beforehand in the DFT code, with the same PAW files. A threshold shift is the vacuum step of a blank, which is the same stack with a layer of HfO₂, less this stack's.", "check_against_measurements": "This method missed its check: for six elements, differences between mean shifts were 0.32 V off, where 0.25 was allowed and predicting no change gives 0.44. That supports a large change's direction, and not its size. The other quantities are unchecked. No measured shift was compared for In.", "limits": "There is no silicon channel, gate metal or fixed charge, and the layer was put at the interface by hand. The potentials have no explicit long-range electrostatics. PET-MAD's energies favour large dipoles more than r²SCAN's do, so it probably exaggerates differences between layers. The slab's free faces can set its gap. The melt's height is fixed by an assumed volume for each oxide, which the added thickness mostly repeats.", "note": "This is one small glass. Its step scatters from glass to glass by 0.6 to 1.2 V, depending on the layer, so only the mean of many is a prediction. A state's shares are as the DFT code divides it among the atoms, and another division would give other shares.", "zero_of_the_shifts": "The blank only adds HfO₂ to HfO₂, which should shift nothing, yet its vacuum step lies 0.26 ± 0.05 V from that of the stack with no layer, for an unknown cause. So the zero of these shifts is unsure by about that much, and those from the blank were mostly more negative than the measured ones. This layer's mean shift is negative from the blank and positive from the stack with no layer, so the calculation doesn't show which way it moves a threshold.", "threshold_shift_of_all_cells_V": {"mean": -0.026, "standard_error": 0.066, "cells": 124, "mean_from_the_stack_with_no_layer": 0.25}, "r2SCAN": {"vacuum_step_hafnia_less_silica_eV": -1.438, "slab_gap_eV": 3.077, "highest_filled_state_shares": {"Si": 0.02, "O": 0.96, "Hf": 0.0, "In": 0.02}, "lowest_empty_state_shares": {"Si": 0.02, "O": 0.55, "Hf": 0.07, "In": 0.36}, "threshold_shift_V": -0.07, "largest_force_left_eV_per_angstrom": 0.078, "dopants": {"In": {"effective_coordination_number": 4.34, "oxygen_bond_angstrom": 2.111, "share_of_its_oxygens_on_Si": 0.43, "share_of_its_oxygens_on_Hf": 0.61}}, "Si_O_Si_bridges": 42, "oxygens_on_one_Si": 12, "O_O_bonds": 0}, "structure_from_the_learned_potentials": {"cell_angstrom": [10.5, 10.5, 29.0], "elements": "Si O O O O O O Si O Si O O Si O Si Si O O O O O O O Si O Si Si Si O Si O O Si O Si O O O Si Si O O O O O O Si Si O O O O O O Si Si O O O O O Si Si O O O O Si O Si O Si O Hf Hf O Hf Hf Hf O O Hf Hf O O Hf Hf O Hf O O O O O O O Hf O Hf Hf O O O Hf O O O O O O Hf O O Hf O O O Hf O O O Hf O O O Hf O Hf O O O O O O O Hf Hf O Hf Hf O O O O O O O In In O O In In O O O O In O O In In In O", "tags": "00010101010100010110011010101001110000010110100111100011001011001011111012222121222122121121212221111221221122111111122222211221112121211221211111111111111111111111", "positions_angstrom": [[4.192, 7.309, 6.216], [10.113, 2.678, 6.892], [5.676, 0.878, 5.094], [1.913, 6.012, 10.909], [7.445, 2.252, 6.6], [1.539, 9.422, 14.654], [2.158, 2.069, 6.371], [5.475, 8.27, 11.974], [2.629, 6.923, 5.989], [1.081, 2.583, 12.422], [1.363, 6.406, 8.317], [2.136, 8.365, 9.762], [7.486, 5.762, 8.551], [6.693, 7.176, 8.438], [5.198, 10.013, 5.913], [8.984, 0.19, 9.588], [8.448, 8.192, 6.35], [7.47, 5.382, 10.103], [5.411, 9.744, 12.713], [10.499, 6.681, 5.949], [5.989, 3.708, 5.226], [3.621, 2.826, 10.406], [10.422, 7.766, 11.036], [3.377, 1.341, 7.166], [1.502, 9.664, 11.945], [1.363, 6.176, 6.689], [0.961, 10.2, 13.382], [5.959, 2.256, 5.977], [5.308, 8.37, 10.316], [1.162, 3.162, 7.052], [6.44, 9.789, 6.935], [8.256, 3.142, 11.025], [0.394, 6.245, 11.421], [0.01, 10.148, 9.809], [8.837, 1.728, 7.197], [5.156, 6.067, 5.857], [8.263, 9.516, 8.753], [6.666, 4.734, 7.597], [5.213, 7.354, 9.054], [9.413, 5.773, 13.839], [4.788, 8.552, 5.31], [7.337, 1.731, 13.032], [4.028, 6.262, 9.615], [4.737, 2.256, 7.077], [8.262, 0.438, 11.016], [1.644, 3.34, 8.608], [6.424, 5.077, 6.003], [7.47, 1.811, 11.417], [9.84, 10.081, 13.469], [4.467, 1.976, 12.933], [10.098, 2.95, 12.852], [8.926, 6.031, 7.867], [8.643, 1.626, 8.805], [3.774, 10.405, 6.583], [4.796, 2.76, 11.515], [8.458, 4.71, 11.2], [4.245, 7.67, 7.814], [7.83, 5.786, 5.502], [7.019, 7.764, 12.182], [1.404, 4.589, 6.366], [9.542, 4.688, 15.041], [0.904, 9.025, 10.597], [8.938, 6.659, 6.357], [8.978, 0.225, 6.585], [9.944, 5.153, 10.728], [2.813, 1.052, 8.664], [0.323, 6.036, 13.031], [2.314, 2.286, 9.661], [1.224, 2.079, 10.863], [2.457, 6.763, 9.531], [4.364, 7.277, 12.618], [8.029, 9.513, 7.142], [7.202, 9.855, 14.802], [9.544, 1.508, 23.479], [4.296, 9.341, 22.378], [0.798, 7.902, 23.902], [6.045, 1.506, 23.48], [7.83, 0.315, 16.484], [9.544, 6.757, 23.478], [2.032, 1.021, 17.667], [2.546, 8.224, 22.086], [7.794, 9.344, 22.381], [2.546, 6.754, 23.475], [4.367, 4.098, 20.285], [0.792, 5.461, 23.845], [0.795, 4.09, 22.376], [9.578, 4.922, 19.589], [7.79, 5.464, 23.851], [2.061, 0.372, 19.639], [3.937, 4.491, 14.847], [7.796, 2.656, 23.905], [6.951, 1.849, 15.495], [6.046, 2.976, 22.09], [8.274, 9.588, 20.124], [7.796, 7.905, 23.906], [4.294, 7.902, 23.904], [7.794, 4.094, 22.379], [5.957, 10.294, 17.355], [5.749, 0.72, 14.028], [5.469, 2.706, 19.247], [0.653, 8.785, 17.513], [2.545, 2.974, 22.084], [4.293, 2.653, 23.904], [2.534, 7.65, 17.755], [7.79, 0.214, 23.854], [9.533, 0.255, 21.894], [8.335, 8.773, 17.065], [1.426, 2.924, 15.934], [0.798, 2.652, 23.903], [2.541, 0.25, 21.893], [2.636, 5.362, 19.778], [7.29, 1.909, 19.522], [9.098, 7.278, 14.452], [0.274, 1.938, 17.396], [2.673, 5.022, 17.768], [0.426, 1.649, 19.573], [2.211, 3.684, 12.874], [0.796, 9.34, 22.377], [9.544, 8.228, 22.09], [6.04, 0.253, 21.894], [0.792, 0.211, 23.846], [4.295, 4.091, 22.377], [2.542, 5.5, 21.892], [5.95, 4.625, 18.241], [4.703, 2.572, 17.405], [6.045, 6.754, 23.478], [6.039, 5.503, 21.892], [5.992, 5.88, 19.816], [0.683, 9.504, 20.19], [3.232, 9.449, 18.409], [4.296, 0.211, 23.849], [4.184, 6.675, 19.619], [6.046, 8.227, 22.09], [4.118, 0.862, 15.317], [9.533, 5.504, 21.893], [4.078, 0.658, 17.35], [8.941, 0.96, 19.991], [9.545, 2.978, 22.09], [2.545, 1.505, 23.477], [9.552, 8.613, 18.774], [4.295, 5.46, 23.848], [4.055, 1.227, 19.493], [7.742, 4.495, 20.261], [9.499, 6.666, 18.857], [1.612, 6.96, 19.299], [5.227, 4.255, 11.884], [5.985, 1.884, 10.806], [4.518, 4.906, 16.764], [3.842, 5.348, 12.875], [6.927, 7.403, 19.139], [0.868, 4.36, 20.3], [6.211, 8.209, 17.445], [0.884, 4.84, 16.393], [8.301, 5.226, 12.758], [1.454, 6.755, 16.109], [10.112, 3.849, 17.888], [9.285, 0.46, 18.08], [0.123, 8.282, 15.572], [4.513, 7.149, 16.864], [9.544, 1.4, 15.853], [3.03, 2.558, 14.564], [8.764, 2.64, 14.388], [8.218, 8.904, 13.245], [1.504, 1.275, 13.405]]}, "structure_after_r2SCAN": {"cell_angstrom": [10.5, 10.5, 29.0], "elements": "Si O O O O O O Si O Si O O Si O Si Si O O O O O O O Si O Si Si Si O Si O O Si O Si O O O Si Si O O O O O O Si Si O O O O O O Si Si O O O O O Si Si O O O O Si O Si O Si O Hf Hf O Hf Hf Hf O O Hf Hf O O Hf Hf O Hf O O O O O O O Hf O Hf Hf O O O Hf O O O O O O Hf O O Hf O O O Hf O O O Hf O O O Hf O Hf O O O O O O O Hf Hf O Hf Hf O O O O O O O In In O O In In O O O O In O O In In In O", "tags": "00010101010100010110011010101001110000010110100111100011001011001011111012222121222122121121212221111221221122111111122222211221112121211221211111111111111111111111", "positions_angstrom": [[4.192, 7.309, 6.216], [10.113, 2.678, 6.892], [5.676, 0.878, 5.094], [1.93, 6.028, 10.902], [7.445, 2.252, 6.6], [1.588, 9.391, 14.595], [2.158, 2.069, 6.371], [5.492, 8.266, 11.929], [2.629, 6.923, 5.989], [1.096, 2.572, 12.393], [1.363, 6.406, 8.317], [2.154, 8.366, 9.722], [7.486, 5.762, 8.551], [6.693, 7.176, 8.438], [5.198, 10.013, 5.913], [9.0, 0.187, 9.576], [8.448, 8.192, 6.35], [7.468, 5.375, 10.095], [5.46, 9.742, 12.653], [10.499, 6.681, 5.949], [5.989, 3.708, 5.226], [3.64, 2.853, 10.358], [10.451, 7.787, 11.029], [3.377, 1.341, 7.166], [1.58, 9.676, 11.887], [1.363, 6.176, 6.689], [1.024, 10.187, 13.33], [5.959, 2.256, 5.977], [5.291, 8.399, 10.281], [1.162, 3.162, 7.052], [6.44, 9.789, 6.935], [8.313, 3.136, 10.954], [0.404, 6.257, 11.397], [0.027, 10.148, 9.784], [8.837, 1.728, 7.197], [5.156, 6.067, 5.857], [8.263, 9.516, 8.753], [6.666, 4.734, 7.597], [5.213, 7.354, 9.054], [9.402, 5.775, 13.791], [4.788, 8.552, 5.31], [7.346, 1.778, 12.967], [4.04, 6.253, 9.61], [4.737, 2.256, 7.077], [8.278, 0.432, 11.005], [1.644, 3.34, 8.608], [6.424, 5.077, 6.003], [7.495, 1.828, 11.356], [9.905, 10.029, 13.386], [4.505, 1.962, 12.842], [10.116, 2.944, 12.813], [8.926, 6.031, 7.867], [8.643, 1.626, 8.805], [3.774, 10.405, 6.583], [4.835, 2.77, 11.44], [8.479, 4.702, 11.161], [4.245, 7.67, 7.814], [7.83, 5.786, 5.502], [7.035, 7.747, 12.096], [1.404, 4.589, 6.366], [9.538, 4.695, 14.994], [0.938, 9.035, 10.567], [8.938, 6.659, 6.357], [8.978, 0.225, 6.585], [9.954, 5.178, 10.686], [2.813, 1.052, 8.664], [0.321, 6.025, 12.999], [2.326, 2.288, 9.651], [1.242, 2.054, 10.842], [2.472, 6.765, 9.514], [4.388, 7.268, 12.567], [8.029, 9.513, 7.142], [7.27, 9.872, 14.696], [9.636, 1.493, 23.32], [4.388, 9.326, 22.219], [0.89, 7.887, 23.743], [6.137, 1.491, 23.32], [7.911, 0.304, 16.4], [9.636, 6.742, 23.318], [2.125, 1.004, 17.522], [2.638, 8.21, 21.926], [7.886, 9.329, 22.222], [2.638, 6.739, 23.316], [4.453, 4.074, 20.123], [0.884, 5.447, 23.685], [0.887, 4.076, 22.217], [9.666, 4.888, 19.439], [7.882, 5.449, 23.692], [2.154, 0.335, 19.487], [4.011, 4.476, 14.717], [7.888, 2.641, 23.746], [7.001, 1.849, 15.441], [6.138, 2.962, 21.93], [8.357, 9.562, 19.98], [7.888, 7.891, 23.746], [4.387, 7.888, 23.744], [7.886, 4.079, 22.22], [6.026, 10.241, 17.217], [5.796, 0.721, 13.956], [5.562, 2.689, 19.084], [0.735, 8.797, 17.39], [2.637, 2.959, 21.925], [4.385, 2.638, 23.744], [2.582, 7.647, 17.57], [7.882, 0.2, 23.694], [9.625, 0.24, 21.735], [8.454, 8.748, 16.901], [1.49, 2.93, 15.822], [0.89, 2.638, 23.744], [2.633, 0.235, 21.734], [2.739, 5.378, 19.624], [7.393, 1.861, 19.274], [9.068, 7.278, 14.363], [0.367, 1.908, 17.262], [2.749, 5.069, 17.609], [0.515, 1.631, 19.427], [2.223, 3.686, 12.807], [0.888, 9.326, 22.218], [9.636, 8.214, 21.931], [6.132, 0.239, 21.734], [0.884, 0.197, 23.687], [4.387, 4.077, 22.217], [2.634, 5.485, 21.733], [6.03, 4.605, 18.073], [4.766, 2.545, 17.272], [6.138, 6.74, 23.319], [6.131, 5.488, 21.732], [6.108, 5.855, 19.652], [0.751, 9.492, 20.046], [3.295, 9.429, 18.283], [4.388, 0.197, 23.69], [4.316, 6.653, 19.483], [6.138, 8.212, 21.931], [4.167, 0.842, 15.21], [9.625, 5.489, 21.733], [4.161, 0.625, 17.231], [9.036, 0.934, 19.834], [9.637, 2.964, 21.931], [2.637, 1.49, 23.317], [9.655, 8.581, 18.658], [4.387, 5.446, 23.689], [4.154, 1.204, 19.36], [7.823, 4.46, 20.104], [9.647, 6.62, 18.686], [1.744, 6.994, 19.168], [5.267, 4.258, 11.827], [6.023, 1.902, 10.715], [4.601, 4.933, 16.611], [3.827, 5.341, 12.759], [7.069, 7.344, 18.932], [0.966, 4.374, 20.141], [6.318, 8.163, 17.253], [0.923, 4.836, 16.277], [8.3, 5.19, 12.721], [1.437, 6.754, 15.97], [10.175, 3.805, 17.757], [9.403, 0.396, 17.947], [0.092, 8.294, 15.473], [4.582, 7.155, 16.689], [9.603, 1.389, 15.738], [3.092, 2.557, 14.479], [8.772, 2.678, 14.344], [8.246, 8.914, 13.119], [1.536, 1.268, 13.366]]}, "run_times": ["melt and quench of 2 cells with the learned potential PET-MAD, 64 runs (164 atoms): 2,241 to 4,167 s each on 4 vCPUs (AMD EPYC, Intel Xeon).", "r²SCAN relaxation, 127 runs (164 atoms): 98 to 1,196 s each on 16 vCPUs (AMD EPYC, Intel Xeon).", "HSE06 single point, 4 runs (164 atoms): 420 to 508 s each on 16 vCPUs (AMD EPYC)."]}